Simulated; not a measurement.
{"material": "amorphous Ti₀.₉B₀.₁O₁.₁₉N₀.₅₁ on 4H-SiC", "family": "amorphous insulators on GaN and silicon carbide", "design": {"channel": "4H-SiC", "host": "Ti", "guest": "B", "share": 0.1, "nitrogen": 0.3}, "what": "one periodic stack of amorphous Ti₀.₉B₀.₁O₁.₁₉N₀.₅₁ and 4H-SiC(0001), with two interfaces", "formula": "Ti36B4C120H24N24O54Si120", "method": "Quenched from the melt with the learned potential PET-MAD, and partly relaxed in r²SCAN with the channel's inner planes held. The barriers use this stack's line-up, HSE06 edges for the channel, and dielectric-dependent PBE0 edges for the vibrating glass. The channel is two mirrored halves, whose backs are capped with hydrogen and face each other across a gap.", "check_against_measurements": {"summary": "Barriers for holes were compared with 18 photoemission values from three groups, mostly of simple oxides on GaN. A change of insulator within one group's values was 0.63 eV off, against 1.03 eV for predicting no change, but among the metal oxides alone it was hardly better than predicting no change. Barriers for electrons failed the same check (1.6 eV off, no better than no change), and oxynitrides, the interface's own dipole and the other properties are unchecked.", "properties": {"barrier for holes": {"bar": "missed, with an error in a change of 0.63 eV, where 0.5 was allowed and predicting no change gives 1.03", "least_change_taken_as_resolved": "0.65 eV"}}, "failed": {"barrier for electrons": "an error in a change of 1.63 eV, against a bar of 0.50 and 1.60 for predicting no change"}}, "known_limit": "Against 12 measured cases on GaN and SiC, ten of this method's conduction edges were within about 0.8 eV, as often high as low. MgO's was about 3 eV too low, and that of an oxide of Al and Ti 1.5 eV too high. So a change in the barrier for electrons between insulators was no better than predicting none.", "caveats": ["By our own rule, a cell is partly crystallised if its cations' strongest Bragg peak is over half a perfect crystal's. Glassy ones have 0.15 to 0.4 of it, and some lie between.", "The hybrid's gaps of these glasses can miss those of real films by about 2 eV either way. Silica's is 9.9 eV against a measured 8.9 (Afanas'ev and Stesmans, 2000), and MgO's barriers on GaN are 2.3 eV for holes and 0.1 for electrons, against a measured 1.2 and 2.8 (Supardan and colleagues, 2019)."], "quench_ps": 14.1, "partly_crystallised": false, "strongest_bragg_peak_of_the_cations": 0.259, "barriers_ev": {"electrons": -0.82, "holes": 0.974}, "r2scan_gap_at_one_k_point_ev": 1.515, "largest_force_left_ev_angstrom": 0.254, "structure_from_learned_potential": {"lattice_angstrom": [[9.228, 5.328, 0.0], [-9.228, 5.328, 0.0], [0.0, 0.0, 45.06]], "sites_fractional": [["Si", 0.0049, 0.5049, 0.6081], ["Si", 0.1652, 0.8374, 0.6071], ["Si", 0.0007, 0.0071, 0.609], ["Si", 0.1617, 0.3383, 0.6087], ["Si", 0.3342, 0.6739, 0.6076], ["Si", 0.3314, 0.1733, 0.6075], ["Si", 0.4961, 0.5032, 0.6073], ["Si", 0.6658, 0.8371, 0.6079], ["Si", 0.4981, 0.009, 0.6082], ["Si", 0.6651, 0.3415, 0.6096], ["Si", 0.8321, 0.6692, 0.6085], ["Si", 0.8253, 0.1712, 0.6093], ["C", 0.1678, 0.6721, 0.5934], ["C", 0.3312, 0.0053, 0.5936], ["C", 0.1649, 0.1737, 0.5943], ["C", 0.3286, 0.5035, 0.5942], ["C", 0.5004, 0.8411, 0.5944], ["C", 0.4995, 0.3385, 0.5938], ["C", 0.6655, 0.6698, 0.594], ["C", 0.8321, 0.0055, 0.5956], ["C", 0.6634, 0.1734, 0.5943], ["C", 0.8353, 0.5035, 0.595], ["C", 0.9977, 0.8381, 0.5948], ["C", 0.9956, 0.3339, 0.5946], ["Si", 0.1669, 0.6674, 0.552], ["Si", 0.3333, 0.0009, 0.5521], ["Si", 0.1663, 0.1682, 0.5524], ["Si", 0.332, 0.5001, 0.5523], ["Si", 0.5, 0.8349, 0.5524], ["Si", 0.5003, 0.334, 0.5523], ["Si", 0.6666, 0.6671, 0.5523], ["Si", 0.8332, 0.0011, 0.5529], ["Si", 0.6661, 0.1681, 0.5525], ["Si", 0.8335, 0.5002, 0.5528], ["Si", 0.9994, 0.8342, 0.5526], ["Si", 0.999, 0.3329, 0.5525], ["C", 0.1667, 0.5, 0.5384], ["C", 0.3333, 0.8333, 0.5384], ["C", 0.1667, 1.0, 0.5384], ["C", 0.3333, 0.3333, 0.5384], ["C", 0.5, 0.6667, 0.5384], ["C", 0.5, 0.1667, 0.5384], ["C", 0.6667, 0.5, 0.5384], ["C", 0.8333, 0.8333, 0.5384], ["C", 0.6667, 1.0, 0.5384], ["C", 0.8333, 0.3333, 0.5384], ["C", 0.0, 0.6667, 0.5384], ["C", 0.0, 0.1667, 0.5384], ["Si", 0.1667, 0.5, 0.4964], ["Si", 0.3333, 0.8333, 0.4964], ["Si", 0.1667, 1.0, 0.4964], ["Si", 0.3333, 0.3333, 0.4964], ["Si", 0.5, 0.6667, 0.4964], ["Si", 0.5, 0.1667, 0.4964], ["Si", 0.6667, 0.5, 0.4964], ["Si", 0.8333, 0.8333, 0.4964], ["Si", 0.6667, 1.0, 0.4964], ["Si", 0.8333, 0.3333, 0.4964], ["Si", 0.0, 0.6667, 0.4964], ["Si", 0.0, 0.1667, 0.4964], ["C", 0.1667, 0.6667, 0.4824], ["C", 0.3333, 0.0, 0.4824], ["C", 0.1667, 0.1667, 0.4824], ["C", 0.3333, 0.5, 0.4824], ["C", 0.5, 0.8333, 0.4824], ["C", 0.5, 0.3333, 0.4824], ["C", 0.6667, 0.6667, 0.4824], ["C", 0.8333, 0.0, 0.4824], ["C", 0.6667, 0.1667, 0.4824], ["C", 0.8333, 0.5, 0.4824], ["C", 0.0, 0.8333, 0.4824], ["C", 0.0, 0.3333, 0.4824], ["Si", 0.1667, 0.6667, 0.4405], ["Si", 0.3333, 0.0, 0.4405], ["Si", 0.1667, 0.1667, 0.4405], ["Si", 0.3333, 0.5, 0.4405], ["Si", 0.5, 0.8333, 0.4405], ["Si", 0.5, 0.3333, 0.4405], ["Si", 0.6667, 0.6667, 0.4405], ["Si", 0.8333, 0.0, 0.4405], ["Si", 0.6667, 0.1667, 0.4405], ["Si", 0.8333, 0.5, 0.4405], ["Si", 0.0, 0.8333, 0.4405], ["Si", 0.0, 0.3333, 0.4405], ["C", 1.0, 0.5, 0.4267], ["C", 0.1667, 0.8333, 0.4267], ["C", 0.0, 0.0, 0.4267], ["C", 0.1667, 0.3333, 0.4267], ["C", 0.3333, 0.6667, 0.4267], ["C", 0.3333, 0.1667, 0.4267], ["C", 0.5, 0.5, 0.4267], ["C", 0.6667, 0.8333, 0.4267], ["C", 0.5, 1.0, 0.4267], ["C", 0.6667, 0.3333, 0.4267], ["C", 0.8333, 0.6667, 0.4267], ["C", 0.8333, 0.1667, 0.4267], ["Si", 1.0, 0.5, 0.3847], ["Si", 0.1667, 0.8333, 0.3847], ["Si", 0.0, 0.0, 0.3847], ["Si", 0.1667, 0.3333, 0.3847], ["Si", 0.3333, 0.6667, 0.3847], ["Si", 0.3333, 0.1667, 0.3847], ["Si", 0.5, 0.5, 0.3847], ["Si", 0.6667, 0.8333, 0.3847], ["Si", 0.5, 1.0, 0.3847], ["Si", 0.6667, 0.3333, 0.3847], ["Si", 0.8333, 0.6667, 0.3847], ["Si", 0.8333, 0.1667, 0.3847], ["C", 0.1667, 0.6667, 0.3707], ["C", 0.3333, 0.0, 0.3707], ["C", 0.1667, 0.1667, 0.3707], ["C", 0.3333, 0.5, 0.3707], ["C", 0.5, 0.8333, 0.3707], ["C", 0.5, 0.3333, 0.3707], ["C", 0.6667, 0.6667, 0.3707], ["C", 0.8333, 0.0, 0.3707], ["C", 0.6667, 0.1667, 0.3707], ["C", 0.8333, 0.5, 0.3707], ["C", 0.0, 0.8333, 0.3707], ["C", 0.0, 0.3333, 0.3707], ["H", 0.1667, 0.6667, 0.3469], ["H", 0.3333, 0.0, 0.3469], ["H", 0.1667, 0.1667, 0.3469], ["H", 0.3333, 0.5, 0.3469], ["H", 0.5, 0.8333, 0.3469], ["H", 0.5, 0.3333, 0.3469], ["H", 0.6667, 0.6667, 0.3469], ["H", 0.8333, 0.0, 0.3469], ["H", 0.6667, 0.1667, 0.3469], ["H", 0.8333, 0.5, 0.3469], ["H", 0.0, 0.8333, 0.3469], ["H", 0.0, 0.3333, 0.3469], ["Si", 0.0003, 0.5004, 0.0008], ["Si", 0.1709, 0.8335, 0.9992], ["Si", 0.0007, 0.9984, 0.9995], ["Si", 0.1688, 0.3316, 0.0002], ["Si", 0.3361, 0.6697, 0.0004], ["Si", 0.3349, 0.166, 0.0004], ["Si", 0.4998, 0.4998, 0.9987], ["Si", 0.6699, 0.8385, 0.9994], ["Si", 0.5013, 0.0018, 0.0003], ["Si", 0.6688, 0.3372, 0.0003], ["Si", 0.8333, 0.6673, 0.9985], ["Si", 0.8357, 0.1697, 0.0009], ["C", 0.1678, 0.6667, 0.014], ["C", 0.3344, 1.0, 0.0143], ["C", 0.1669, 0.1644, 0.0139], ["C", 0.335, 0.5011, 0.0133], ["C", 0.5035, 0.836, 0.014], ["C", 0.5015, 0.3352, 0.0139], ["C", 0.6665, 0.6684, 0.0127], ["C", 0.836, 0.0021, 0.014], ["C", 0.6676, 0.1697, 0.0142], ["C", 0.8339, 0.5026, 0.014], ["C", 0.0017, 0.832, 0.0129], ["C", 0.0033, 0.3347, 0.0142], ["Si", 0.1668, 0.6668, 0.0558], ["Si", 0.3333, 0.9999, 0.0559], ["Si", 0.1664, 0.1658, 0.0558], ["Si", 0.3339, 0.5003, 0.0556], ["Si", 0.501, 0.8339, 0.0558], ["Si", 0.5005, 0.3338, 0.0558], ["Si", 0.6664, 0.6669, 0.0552], ["Si", 0.8337, 0.0001, 0.0558], ["Si", 0.6665, 0.1673, 0.056], ["Si", 0.8332, 0.5007, 0.0558], ["Si", 0.0003, 0.8329, 0.0553], ["Si", 0.0008, 0.3336, 0.056], ["C", 0.1667, 0.5, 0.0697], ["C", 0.3333, 0.8333, 0.0697], ["C", 0.1667, 1.0, 0.0697], ["C", 0.3333, 0.3333, 0.0697], ["C", 0.5, 0.6667, 0.0697], ["C", 0.5, 0.1667, 0.0697], ["C", 0.6667, 0.5, 0.0697], ["C", 0.8333, 0.8333, 0.0697], ["C", 0.6667, 1.0, 0.0697], ["C", 0.8333, 0.3333, 0.0697], ["C", 0.0, 0.6667, 0.0697], ["C", 0.0, 0.1667, 0.0697], ["Si", 0.1667, 0.5, 0.1118], ["Si", 0.3333, 0.8333, 0.1118], ["Si", 0.1667, 1.0, 0.1118], ["Si", 0.3333, 0.3333, 0.1118], ["Si", 0.5, 0.6667, 0.1118], ["Si", 0.5, 0.1667, 0.1118], ["Si", 0.6667, 0.5, 0.1118], ["Si", 0.8333, 0.8333, 0.1118], ["Si", 0.6667, 1.0, 0.1118], ["Si", 0.8333, 0.3333, 0.1118], ["Si", 0.0, 0.6667, 0.1118], ["Si", 0.0, 0.1667, 0.1118], ["C", 0.1667, 0.6667, 0.1258], ["C", 0.3333, 0.0, 0.1258], ["C", 0.1667, 0.1667, 0.1258], ["C", 0.3333, 0.5, 0.1258], ["C", 0.5, 0.8333, 0.1258], ["C", 0.5, 0.3333, 0.1258], ["C", 0.6667, 0.6667, 0.1258], ["C", 0.8333, 0.0, 0.1258], ["C", 0.6667, 0.1667, 0.1258], ["C", 0.8333, 0.5, 0.1258], ["C", 0.0, 0.8333, 0.1258], ["C", 0.0, 0.3333, 0.1258], ["Si", 0.1667, 0.6667, 0.1676], ["Si", 0.3333, 0.0, 0.1676], ["Si", 0.1667, 0.1667, 0.1676], ["Si", 0.3333, 0.5, 0.1676], ["Si", 0.5, 0.8333, 0.1676], ["Si", 0.5, 0.3333, 0.1676], ["Si", 0.6667, 0.6667, 0.1676], ["Si", 0.8333, 0.0, 0.1676], ["Si", 0.6667, 0.1667, 0.1676], ["Si", 0.8333, 0.5, 0.1676], ["Si", 0.0, 0.8333, 0.1676], ["Si", 0.0, 0.3333, 0.1676], ["C", 1.0, 0.5, 0.1815], ["C", 0.1667, 0.8333, 0.1815], ["C", 0.0, 0.0, 0.1815], ["C", 0.1667, 0.3333, 0.1815], ["C", 0.3333, 0.6667, 0.1815], ["C", 0.3333, 0.1667, 0.1815], ["C", 0.5, 0.5, 0.1815], ["C", 0.6667, 0.8333, 0.1815], ["C", 0.5, 1.0, 0.1815], ["C", 0.6667, 0.3333, 0.1815], ["C", 0.8333, 0.6667, 0.1815], ["C", 0.8333, 0.1667, 0.1815], ["Si", 1.0, 0.5, 0.2235], ["Si", 0.1667, 0.8333, 0.2235], ["Si", 0.0, 0.0, 0.2235], ["Si", 0.1667, 0.3333, 0.2235], ["Si", 0.3333, 0.6667, 0.2235], ["Si", 0.3333, 0.1667, 0.2235], ["Si", 0.5, 0.5, 0.2235], ["Si", 0.6667, 0.8333, 0.2235], ["Si", 0.5, 1.0, 0.2235], ["Si", 0.6667, 0.3333, 0.2235], ["Si", 0.8333, 0.6667, 0.2235], ["Si", 0.8333, 0.1667, 0.2235], ["C", 0.1667, 0.6667, 0.2375], ["C", 0.3333, 0.0, 0.2375], ["C", 0.1667, 0.1667, 0.2375], ["C", 0.3333, 0.5, 0.2375], ["C", 0.5, 0.8333, 0.2375], ["C", 0.5, 0.3333, 0.2375], ["C", 0.6667, 0.6667, 0.2375], ["C", 0.8333, 0.0, 0.2375], ["C", 0.6667, 0.1667, 0.2375], ["C", 0.8333, 0.5, 0.2375], ["C", 0.0, 0.8333, 0.2375], ["C", 0.0, 0.3333, 0.2375], ["H", 0.1667, 0.6667, 0.2613], ["H", 0.3333, 0.0, 0.2613], ["H", 0.1667, 0.1667, 0.2613], ["H", 0.3333, 0.5, 0.2613], ["H", 0.5, 0.8333, 0.2613], ["H", 0.5, 0.3333, 0.2613], ["H", 0.6667, 0.6667, 0.2613], ["H", 0.8333, 0.0, 0.2613], ["H", 0.6667, 0.1667, 0.2613], ["H", 0.8333, 0.5, 0.2613], ["H", 0.0, 0.8333, 0.2613], ["H", 0.0, 0.3333, 0.2613], ["Ti", 0.309, 0.347, 0.9347], ["Ti", 0.2875, 0.5524, 0.7264], ["O", 0.6876, 0.8609, 0.9623], ["Ti", 0.1237, 0.1555, 0.6749], ["N", 0.4678, 0.6985, 0.7036], ["N", 0.2746, 0.1087, 0.8038], ["N", 0.1413, 0.4943, 0.6923], ["N", 0.0061, 0.3853, 0.9088], ["Ti", 0.3167, 0.0017, 0.6645], ["Ti", 0.0872, 0.0792, 0.8293], ["O", 0.1906, 0.0305, 0.696], ["O", 0.7579, 0.8538, 0.7125], ["O", 0.8317, 0.2369, 0.867], ["N", 0.4804, 0.5013, 0.6451], ["O", 0.1196, 0.3957, 0.748], ["O", 0.6536, 0.8248, 0.6443], ["Ti", 0.8467, 0.3343, 0.9421], ["O", 0.0139, 0.0285, 0.6448], ["O", 0.6361, 0.0316, 0.7013], ["O", 0.3037, 0.8287, 0.8558], ["B", 0.1612, 0.5078, 0.9136], ["O", 0.8304, 0.0404, 0.9119], ["N", 0.0434, 0.5329, 0.8486], ["Ti", 0.6648, 0.5129, 0.9346], ["Ti", 0.3193, 0.808, 0.939], ["O", 0.294, 0.5984, 0.8091], ["O", 0.4794, 0.3225, 0.9196], ["O", 0.0433, 0.1739, 0.8569], ["O", 0.8518, 0.2314, 0.741], ["N", 0.7652, 0.4819, 0.8998], ["Ti", 0.8198, 0.0484, 0.7185], ["N", 0.2805, 0.7033, 0.7442], ["Ti", 0.901, 0.8733, 0.7737], ["O", 0.4847, 0.1866, 0.6923], ["Ti", 0.4698, 0.9449, 0.878], ["Ti", 0.7904, 0.5338, 0.6762], ["O", 0.9149, 0.3011, 0.801], ["N", 0.6466, 0.5451, 0.6975], ["O", 0.9806, 0.5515, 0.7466], ["N", 0.0425, 0.512, 0.6453], ["O", 0.4484, 0.5825, 0.7545], ["Ti", 0.4591, 0.8701, 0.7167], ["N", 0.7028, 0.6884, 0.8602], ["O", 0.8889, 0.8319, 0.9001], ["O", 0.3204, 0.3069, 0.6972], ["N", 0.372, 0.0286, 0.9087], ["Ti", 0.6352, 0.6715, 0.7255], ["N", 0.7552, 0.4069, 0.8406], ["B", 0.106, 0.4412, 0.6615], ["O", 0.3441, 0.1694, 0.9643], ["Ti", 0.9532, 0.1944, 0.8895], ["O", 0.292, 0.2203, 0.7547], ["O", 0.1449, 0.3435, 0.6472], ["O", 0.8279, 0.6577, 0.6444], ["O", 0.0437, 0.6507, 0.8005], ["Ti", 0.4814, 0.1513, 0.9388], ["O", 0.3435, 0.6884, 0.9644], ["O", 0.2102, 0.2012, 0.9069], ["Ti", 0.3469, 0.1754, 0.8859], ["Ti", 0.9173, 0.4644, 0.8165], ["Ti", 0.6521, 0.4803, 0.8643], ["O", 0.4951, 0.487, 0.962], ["O", 0.4967, 0.0315, 0.6449], ["Ti", 0.1223, 0.729, 0.7633], ["O", 0.3502, 0.6789, 0.6443], ["O", 0.7496, 0.7107, 0.7609], ["O", 0.0586, 0.8577, 0.76], ["N", 0.8247, 0.1784, 0.9632], ["N", 0.9064, 0.9239, 0.816], ["N", 0.3264, 0.1771, 0.6455], ["O", 0.4621, 0.3518, 0.8637], ["O", 0.9847, 0.9775, 0.9632], ["O", 0.9814, 0.6498, 0.6925], ["O", 0.2705, 0.4752, 0.9153], ["Ti", 0.2095, 0.6876, 0.8267], ["O", 0.657, 0.6639, 0.9144], ["Ti", 0.5053, 0.6728, 0.663], ["O", 0.1804, 0.3217, 0.9643], ["O", 0.5891, 0.7643, 0.8053], ["Ti", 0.7108, 0.8437, 0.8359], ["Ti", 0.8947, 0.435, 0.8775], ["O", 0.9801, 0.4861, 0.9649], ["Ti", 0.433, 0.707, 0.7805], ["N", 0.5003, 0.001, 0.9621], ["B", 0.2388, 0.1845, 0.7825], ["Ti", 0.9868, 0.2439, 0.7707], ["Ti", 0.4646, 0.0024, 0.775], ["Ti", 0.3215, 0.0089, 0.8304], ["O", 0.5442, 0.898, 0.758], ["N", 0.6322, 0.9686, 0.8513], ["N", 0.6582, 0.3506, 0.6486], ["Ti", 0.6688, 0.0184, 0.9374], ["O", 0.3142, 0.8518, 0.6918], ["O", 0.9024, 0.0377, 0.7579], ["N", 0.3096, 0.8582, 0.797], ["O", 0.67, 0.1792, 0.9197], ["O", 0.6757, 0.3484, 0.9628], ["Ti", 0.8404, 0.8388, 0.9402], ["B", 0.755, 0.7309, 0.8901], ["Ti", 0.3361, 0.1538, 0.7207], ["O", 0.1285, 0.2102, 0.793], ["O", 0.3975, 0.0323, 0.7403], ["Ti", 0.6636, 0.1554, 0.8381], ["O", 0.7982, 0.1789, 0.6454], ["N", 0.4883, 0.1157, 0.8556], ["Ti", 0.4669, 0.3445, 0.6689], ["N", 0.1753, 0.8387, 0.6449], ["O", 0.1903, 0.831, 0.9631], ["N", 0.8132, 0.6665, 0.96], ["O", 0.1978, 0.0327, 0.8577], ["O", 0.5047, 0.8706, 0.9131], ["Ti", 0.1384, 0.6812, 0.6733], ["O", 0.8069, 0.3583, 0.6949], ["Ti", 0.6743, 0.1984, 0.6715], ["O", 0.1931, 0.6494, 0.9146], ["O", 0.5992, 0.1378, 0.799], ["N", 0.9832, 0.152, 0.6973], ["Ti", 0.9662, 0.4134, 0.7215]]}, "structure_after_r2scan": {"lattice_angstrom": [[9.228, 5.328, 0.0], [-9.228, 5.328, 0.0], [0.0, 0.0, 45.06]], "sites_fractional": [["Si", 0.0054, 0.5, 0.6083], ["Si", 0.1662, 0.8326, 0.6074], ["Si", 0.0025, 0.0029, 0.6091], ["Si", 0.1626, 0.3335, 0.6083], ["Si", 0.334, 0.6693, 0.6069], ["Si", 0.3329, 0.169, 0.608], ["Si", 0.497, 0.4985, 0.6075], ["Si", 0.6666, 0.8329, 0.6078], ["Si", 0.5003, 0.0043, 0.6077], ["Si", 0.667, 0.3363, 0.6096], ["Si", 0.8329, 0.6643, 0.6088], ["Si", 0.8273, 0.1664, 0.6087], ["C", 0.1675, 0.6676, 0.5934], ["C", 0.3326, 0.0014, 0.5939], ["C", 0.1666, 0.1698, 0.5945], ["C", 0.33, 0.4997, 0.5941], ["C", 0.5012, 0.8368, 0.5943], ["C", 0.5007, 0.3344, 0.5942], ["C", 0.6666, 0.666, 0.5943], ["C", 0.8336, 0.0013, 0.5956], ["C", 0.6651, 0.1694, 0.594], ["C", 0.8361, 0.4998, 0.595], ["C", 0.9985, 0.834, 0.5951], ["C", 0.9967, 0.3302, 0.5944], ["Si", 0.1667, 0.6668, 0.552], ["Si", 0.3333, 0.0003, 0.5522], ["Si", 0.1667, 0.1675, 0.5525], ["Si", 0.3323, 0.4994, 0.5522], ["Si", 0.5001, 0.8342, 0.5523], ["Si", 0.5004, 0.3334, 0.5524], ["Si", 0.6668, 0.6663, 0.5525], ["Si", 0.8335, 0.0003, 0.5529], ["Si", 0.6663, 0.1675, 0.5523], ["Si", 0.8337, 0.4995, 0.5528], ["Si", 0.9994, 0.8333, 0.5527], ["Si", 0.999, 0.3324, 0.5524], ["C", 0.1667, 0.5, 0.5384], ["C", 0.3333, 0.8333, 0.5384], ["C", 0.1667, 1.0, 0.5384], ["C", 0.3333, 0.3333, 0.5384], ["C", 0.5, 0.6667, 0.5384], ["C", 0.5, 0.1667, 0.5384], ["C", 0.6667, 0.5, 0.5384], ["C", 0.8333, 0.8333, 0.5384], ["C", 0.6667, 1.0, 0.5384], ["C", 0.8333, 0.3333, 0.5384], ["C", 0.0, 0.6667, 0.5384], ["C", 0.0, 0.1667, 0.5384], ["Si", 0.1667, 0.5, 0.4964], ["Si", 0.3333, 0.8333, 0.4964], ["Si", 0.1667, 1.0, 0.4964], ["Si", 0.3333, 0.3333, 0.4964], ["Si", 0.5, 0.6667, 0.4964], ["Si", 0.5, 0.1667, 0.4964], ["Si", 0.6667, 0.5, 0.4964], ["Si", 0.8333, 0.8333, 0.4964], ["Si", 0.6667, 1.0, 0.4964], ["Si", 0.8333, 0.3333, 0.4964], ["Si", 0.0, 0.6667, 0.4964], ["Si", 0.0, 0.1667, 0.4964], ["C", 0.1667, 0.6667, 0.4824], ["C", 0.3333, 0.0, 0.4824], ["C", 0.1667, 0.1667, 0.4824], ["C", 0.3333, 0.5, 0.4824], ["C", 0.5, 0.8333, 0.4824], ["C", 0.5, 0.3333, 0.4824], ["C", 0.6667, 0.6667, 0.4824], ["C", 0.8333, 0.0, 0.4824], ["C", 0.6667, 0.1667, 0.4824], ["C", 0.8333, 0.5, 0.4824], ["C", 0.0, 0.8333, 0.4824], ["C", 0.0, 0.3333, 0.4824], ["Si", 0.1667, 0.6667, 0.4405], ["Si", 0.3333, 0.0, 0.4405], ["Si", 0.1667, 0.1667, 0.4405], ["Si", 0.3333, 0.5, 0.4405], ["Si", 0.5, 0.8333, 0.4405], ["Si", 0.5, 0.3333, 0.4405], ["Si", 0.6667, 0.6667, 0.4405], ["Si", 0.8333, 0.0, 0.4405], ["Si", 0.6667, 0.1667, 0.4405], ["Si", 0.8333, 0.5, 0.4405], ["Si", 0.0, 0.8333, 0.4405], ["Si", 0.0, 0.3333, 0.4405], ["C", 1.0, 0.5, 0.4267], ["C", 0.1667, 0.8333, 0.4267], ["C", 0.0, 0.0, 0.4267], ["C", 0.1667, 0.3333, 0.4267], ["C", 0.3333, 0.6667, 0.4267], ["C", 0.3333, 0.1667, 0.4267], ["C", 0.5, 0.5, 0.4267], ["C", 0.6667, 0.8333, 0.4267], ["C", 0.5, 1.0, 0.4267], ["C", 0.6667, 0.3333, 0.4267], ["C", 0.8333, 0.6667, 0.4267], ["C", 0.8333, 0.1667, 0.4267], ["Si", 1.0, 0.5, 0.3847], ["Si", 0.1667, 0.8333, 0.3847], ["Si", 0.0, 0.0, 0.3847], ["Si", 0.1667, 0.3333, 0.3847], ["Si", 0.3333, 0.6667, 0.3847], ["Si", 0.3333, 0.1667, 0.3847], ["Si", 0.5, 0.5, 0.3847], ["Si", 0.6667, 0.8333, 0.3847], ["Si", 0.5, 1.0, 0.3847], ["Si", 0.6667, 0.3333, 0.3847], ["Si", 0.8333, 0.6667, 0.3847], ["Si", 0.8333, 0.1667, 0.3847], ["C", 0.1667, 0.6667, 0.3707], ["C", 0.3333, 0.0, 0.3707], ["C", 0.1667, 0.1667, 0.3707], ["C", 0.3333, 0.5, 0.3707], ["C", 0.5, 0.8333, 0.3707], ["C", 0.5, 0.3333, 0.3707], ["C", 0.6667, 0.6667, 0.3707], ["C", 0.8333, 0.0, 0.3707], ["C", 0.6667, 0.1667, 0.3707], ["C", 0.8333, 0.5, 0.3707], ["C", 0.0, 0.8333, 0.3707], ["C", 0.0, 0.3333, 0.3707], ["H", 0.1667, 0.6667, 0.3469], ["H", 0.3333, 0.0, 0.3469], ["H", 0.1667, 0.1667, 0.3469], ["H", 0.3333, 0.5, 0.3469], ["H", 0.5, 0.8333, 0.3469], ["H", 0.5, 0.3333, 0.3469], ["H", 0.6667, 0.6667, 0.3469], ["H", 0.8333, 0.0, 0.3469], ["H", 0.6667, 0.1667, 0.3469], ["H", 0.8333, 0.5, 0.3469], ["H", 0.0, 0.8333, 0.3469], ["H", 0.0, 0.3333, 0.3469], ["Si", 0.9982, 0.4976, 0.0006], ["Si", 0.1695, 0.831, 0.9991], ["Si", 0.999, 0.9956, 0.9994], ["Si", 0.1673, 0.3303, 0.0008], ["Si", 0.3348, 0.6678, 0.0005], ["Si", 0.3332, 0.1646, 0.0008], ["Si", 0.4991, 0.4979, 0.9997], ["Si", 0.6687, 0.8355, 0.9993], ["Si", 0.4995, 0.9991, 0.0003], ["Si", 0.6672, 0.3345, 0.0007], ["Si", 0.8315, 0.6648, 0.9988], ["Si", 0.834, 0.1676, 0.0004], ["C", 0.1662, 0.6641, 0.0138], ["C", 0.3328, 0.9981, 0.0142], ["C", 0.165, 0.1625, 0.0138], ["C", 0.3342, 0.4998, 0.0135], ["C", 0.5024, 0.8337, 0.0139], ["C", 0.5004, 0.3332, 0.0142], ["C", 0.6656, 0.6667, 0.013], ["C", 0.8348, 0.0001, 0.0137], ["C", 0.6662, 0.1673, 0.0141], ["C", 0.8329, 0.5004, 0.014], ["C", 0.0009, 0.8301, 0.0128], ["C", 0.0016, 0.3328, 0.0141], ["Si", 0.1663, 0.6661, 0.0557], ["Si", 0.3331, 0.9995, 0.0558], ["Si", 0.1658, 0.1652, 0.0558], ["Si", 0.3337, 0.5002, 0.0557], ["Si", 0.5008, 0.8335, 0.0558], ["Si", 0.5003, 0.3334, 0.0559], ["Si", 0.6662, 0.6667, 0.0554], ["Si", 0.8336, 0.0, 0.0556], ["Si", 0.6662, 0.1668, 0.0559], ["Si", 0.8331, 0.5004, 0.0558], ["Si", 0.0002, 0.8324, 0.0553], ["Si", 0.0003, 0.3331, 0.0559], ["C", 0.1667, 0.5, 0.0697], ["C", 0.3333, 0.8333, 0.0697], ["C", 0.1667, 1.0, 0.0697], ["C", 0.3333, 0.3333, 0.0697], ["C", 0.5, 0.6667, 0.0697], ["C", 0.5, 0.1667, 0.0697], ["C", 0.6667, 0.5, 0.0697], ["C", 0.8333, 0.8333, 0.0697], ["C", 0.6667, 1.0, 0.0697], ["C", 0.8333, 0.3333, 0.0697], ["C", 0.0, 0.6667, 0.0697], ["C", 0.0, 0.1667, 0.0697], ["Si", 0.1667, 0.5, 0.1118], ["Si", 0.3333, 0.8333, 0.1118], ["Si", 0.1667, 1.0, 0.1118], ["Si", 0.3333, 0.3333, 0.1118], ["Si", 0.5, 0.6667, 0.1118], ["Si", 0.5, 0.1667, 0.1118], ["Si", 0.6667, 0.5, 0.1118], ["Si", 0.8333, 0.8333, 0.1118], ["Si", 0.6667, 1.0, 0.1118], ["Si", 0.8333, 0.3333, 0.1118], ["Si", 0.0, 0.6667, 0.1118], ["Si", 0.0, 0.1667, 0.1118], ["C", 0.1667, 0.6667, 0.1258], ["C", 0.3333, 0.0, 0.1258], ["C", 0.1667, 0.1667, 0.1258], ["C", 0.3333, 0.5, 0.1258], ["C", 0.5, 0.8333, 0.1258], ["C", 0.5, 0.3333, 0.1258], ["C", 0.6667, 0.6667, 0.1258], ["C", 0.8333, 0.0, 0.1258], ["C", 0.6667, 0.1667, 0.1258], ["C", 0.8333, 0.5, 0.1258], ["C", 0.0, 0.8333, 0.1258], ["C", 0.0, 0.3333, 0.1258], ["Si", 0.1667, 0.6667, 0.1676], ["Si", 0.3333, 0.0, 0.1676], ["Si", 0.1667, 0.1667, 0.1676], ["Si", 0.3333, 0.5, 0.1676], ["Si", 0.5, 0.8333, 0.1676], ["Si", 0.5, 0.3333, 0.1676], ["Si", 0.6667, 0.6667, 0.1676], ["Si", 0.8333, 0.0, 0.1676], ["Si", 0.6667, 0.1667, 0.1676], ["Si", 0.8333, 0.5, 0.1676], ["Si", 0.0, 0.8333, 0.1676], ["Si", 0.0, 0.3333, 0.1676], ["C", 1.0, 0.5, 0.1815], ["C", 0.1667, 0.8333, 0.1815], ["C", 0.0, 0.0, 0.1815], ["C", 0.1667, 0.3333, 0.1815], ["C", 0.3333, 0.6667, 0.1815], ["C", 0.3333, 0.1667, 0.1815], ["C", 0.5, 0.5, 0.1815], ["C", 0.6667, 0.8333, 0.1815], ["C", 0.5, 1.0, 0.1815], ["C", 0.6667, 0.3333, 0.1815], ["C", 0.8333, 0.6667, 0.1815], ["C", 0.8333, 0.1667, 0.1815], ["Si", 1.0, 0.5, 0.2235], ["Si", 0.1667, 0.8333, 0.2235], ["Si", 0.0, 0.0, 0.2235], ["Si", 0.1667, 0.3333, 0.2235], ["Si", 0.3333, 0.6667, 0.2235], ["Si", 0.3333, 0.1667, 0.2235], ["Si", 0.5, 0.5, 0.2235], ["Si", 0.6667, 0.8333, 0.2235], ["Si", 0.5, 1.0, 0.2235], ["Si", 0.6667, 0.3333, 0.2235], ["Si", 0.8333, 0.6667, 0.2235], ["Si", 0.8333, 0.1667, 0.2235], ["C", 0.1667, 0.6667, 0.2375], ["C", 0.3333, 0.0, 0.2375], ["C", 0.1667, 0.1667, 0.2375], ["C", 0.3333, 0.5, 0.2375], ["C", 0.5, 0.8333, 0.2375], ["C", 0.5, 0.3333, 0.2375], ["C", 0.6667, 0.6667, 0.2375], ["C", 0.8333, 0.0, 0.2375], ["C", 0.6667, 0.1667, 0.2375], ["C", 0.8333, 0.5, 0.2375], ["C", 0.0, 0.8333, 0.2375], ["C", 0.0, 0.3333, 0.2375], ["H", 0.1667, 0.6667, 0.2613], ["H", 0.3333, 0.0, 0.2613], ["H", 0.1667, 0.1667, 0.2613], ["H", 0.3333, 0.5, 0.2613], ["H", 0.5, 0.8333, 0.2613], ["H", 0.5, 0.3333, 0.2613], ["H", 0.6667, 0.6667, 0.2613], ["H", 0.8333, 0.0, 0.2613], ["H", 0.6667, 0.1667, 0.2613], ["H", 0.8333, 0.5, 0.2613], ["H", 0.0, 0.8333, 0.2613], ["H", 0.0, 0.3333, 0.2613], ["Ti", 0.3084, 0.3447, 0.9361], ["Ti", 0.2954, 0.5297, 0.7251], ["O", 0.6849, 0.853, 0.9621], ["Ti", 0.134, 0.1453, 0.6748], ["N", 0.4759, 0.6817, 0.7031], ["N", 0.2994, 0.0862, 0.8058], ["N", 0.1472, 0.4787, 0.6917], ["N", 0.0159, 0.368, 0.9103], ["Ti", 0.3229, 0.9958, 0.6639], ["Ti", 0.0998, 0.0401, 0.8291], ["O", 0.1995, 0.0191, 0.6963], ["O", 0.7659, 0.8299, 0.711], ["O", 0.8544, 0.206, 0.8684], ["N", 0.4838, 0.4937, 0.6458], ["O", 0.131, 0.3648, 0.7476], ["O", 0.6521, 0.818, 0.6442], ["Ti", 0.8467, 0.3334, 0.9407], ["O", 0.0213, 0.0216, 0.6451], ["O", 0.6442, 0.0119, 0.7013], ["O", 0.3194, 0.7893, 0.8544], ["B", 0.1654, 0.4982, 0.914], ["O", 0.8403, 0.0242, 0.9143], ["N", 0.0542, 0.4956, 0.8472], ["Ti", 0.6606, 0.5039, 0.937], ["Ti", 0.3141, 0.8002, 0.9388], ["O", 0.308, 0.5716, 0.8071], ["O", 0.4661, 0.3179, 0.9194], ["O", 0.0442, 0.1201, 0.8572], ["O", 0.8581, 0.2001, 0.7421], ["N", 0.7713, 0.4451, 0.901], ["Ti", 0.828, 0.0253, 0.7176], ["N", 0.2905, 0.6789, 0.7436], ["Ti", 0.9154, 0.843, 0.7708], ["O", 0.4935, 0.1714, 0.6925], ["Ti", 0.5014, 0.8819, 0.8723], ["Ti", 0.8044, 0.5197, 0.6752], ["O", 0.9235, 0.2612, 0.8014], ["N", 0.6509, 0.5128, 0.6973], ["O", 0.9884, 0.5172, 0.7446], ["N", 0.0398, 0.5008, 0.6459], ["O", 0.4611, 0.5567, 0.7518], ["Ti", 0.4657, 0.8541, 0.7163], ["N", 0.7155, 0.6435, 0.8597], ["O", 0.8877, 0.8131, 0.8996], ["O", 0.3318, 0.2953, 0.6986], ["N", 0.3493, 0.0274, 0.9119], ["Ti", 0.6442, 0.6472, 0.7241], ["N", 0.7652, 0.3673, 0.8415], ["B", 0.1067, 0.4298, 0.661], ["O", 0.3408, 0.1701, 0.9647], ["Ti", 0.9816, 0.1674, 0.8931], ["O", 0.3121, 0.1964, 0.7565], ["O", 0.1472, 0.3341, 0.6466], ["O", 0.8294, 0.6465, 0.6448], ["O", 0.0499, 0.6109, 0.7986], ["Ti", 0.4765, 0.148, 0.9388], ["O", 0.3423, 0.6852, 0.9643], ["O", 0.182, 0.1938, 0.9084], ["Ti", 0.3181, 0.1499, 0.8886], ["Ti", 0.9252, 0.4275, 0.816], ["Ti", 0.658, 0.43, 0.8662], ["O", 0.496, 0.4836, 0.9627], ["O", 0.5021, 0.0239, 0.6447], ["Ti", 0.129, 0.6939, 0.7618], ["O", 0.3456, 0.6704, 0.6438], ["O", 0.7626, 0.6809, 0.7581], ["O", 0.0723, 0.8272, 0.758], ["N", 0.8205, 0.1745, 0.9626], ["N", 0.9251, 0.8797, 0.8135], ["N", 0.3327, 0.1698, 0.6463], ["O", 0.466, 0.2862, 0.8636], ["O", 0.9823, 0.97, 0.963], ["O", 0.9897, 0.6457, 0.6925], ["O", 0.2828, 0.4762, 0.9152], ["Ti", 0.218, 0.6548, 0.8247], ["O", 0.6558, 0.6397, 0.9123], ["Ti", 0.5, 0.6656, 0.6619], ["O", 0.1804, 0.3255, 0.9648], ["O", 0.6057, 0.7189, 0.8032], ["Ti", 0.7335, 0.7936, 0.8334], ["Ti", 0.909, 0.4019, 0.8772], ["O", 0.9747, 0.4799, 0.9645], ["Ti", 0.4523, 0.6791, 0.7796], ["N", 0.4972, 0.9962, 0.9619], ["B", 0.2582, 0.1556, 0.7842], ["Ti", 0.0008, 0.2118, 0.7703], ["Ti", 0.4694, 0.9734, 0.7752], ["Ti", 0.3503, 0.9879, 0.8327], ["O", 0.5522, 0.8707, 0.7585], ["N", 0.6662, 0.9225, 0.8488], ["N", 0.6635, 0.3398, 0.6488], ["Ti", 0.6645, 0.0173, 0.9382], ["O", 0.3239, 0.8392, 0.6911], ["O", 0.9181, 0.0106, 0.7563], ["N", 0.3149, 0.8312, 0.7971], ["O", 0.6625, 0.1689, 0.9199], ["O", 0.6717, 0.3451, 0.963], ["Ti", 0.8392, 0.8373, 0.9393], ["B", 0.7607, 0.7013, 0.8892], ["Ti", 0.3488, 0.1373, 0.7208], ["O", 0.1398, 0.1717, 0.7935], ["O", 0.4087, 0.0074, 0.7396], ["Ti", 0.6932, 0.1165, 0.8381], ["O", 0.8019, 0.1681, 0.645], ["N", 0.5237, 0.0583, 0.8584], ["Ti", 0.4824, 0.3462, 0.6704], ["N", 0.1792, 0.83, 0.6453], ["O", 0.1872, 0.8238, 0.963], ["N", 0.8073, 0.6611, 0.9602], ["O", 0.21, 0.9932, 0.8577], ["O", 0.5048, 0.8629, 0.9128], ["Ti", 0.1448, 0.6738, 0.6733], ["O", 0.8162, 0.3397, 0.6946], ["Ti", 0.6782, 0.1838, 0.6711], ["O", 0.1906, 0.6377, 0.9148], ["O", 0.5989, 0.0998, 0.8015], ["N", 0.9904, 0.1422, 0.697], ["Ti", 0.9714, 0.376, 0.7207]]}, "definitions": "The barrier for holes is the channel's valence edge less the insulator's, and that for electrons is the insulator's conduction edge less the channel's. By our own rule, the glass's valence edge passes over one filled level for every 20 anions, which in oxides usually puts it 0.2 to 0.7 eV under the highest, and with nitrogen can put it further. Its conduction edge passes over up to as many empty levels that are spread over fewer than ten atoms.", "run_times": ["r²SCAN and HSE06 on the channel's crystal (8 atoms): 8 s on 16 vCPUs (Intel Xeon).", "melt, quench and vibrations of the glass with PET-MAD, 6 runs (108 atoms): 790 to 1,838 s each on 4 vCPUs (AMD EPYC, Intel Xeon).", "r²SCAN relaxation of the glass in the DFT code, 6 runs (108 atoms): 291 to 974 s each on 16 vCPUs (AMD EPYC, Intel Xeon).", "levels of the glass in the DFT code, once with HSE06 and twice with dielectric-dependent PBE0, 6 runs (108 atoms): 263 to 928 s each on 16 vCPUs (AMD EPYC, Intel Xeon).", "melt and quench of the insulator on the channel with PET-MAD, 10 runs (286 atoms): 912 to 1,858 s each on 16 vCPUs (AMD EPYC, Intel Xeon).", "r²SCAN relaxation of the stack in the DFT code, 10 runs (382 atoms): 251 to 550 s each on 16 vCPUs (AMD EPYC, Intel Xeon)."]}